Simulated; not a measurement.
{"formula": "Bi3SbTe6", "space_group": "R-3m", "property": "a dopant's or impurity's charge states, levels and formation energy", "of": {"defect": "interstitial Cr"}, "series": ["Guests between the atoms in Bi3SbTe6 (R-3m)", "Cr between the atoms in different crystals"], "results": {"r²SCAN+rVV10": {"method": {"name": "r²SCAN+rVV10 supercell at one k-point, searched from several starting structures in PBEsol, corrected for its size, and set against HSE06's band edges, with the energies of the states that are stable or nearly so from a larger supercell of 120 atoms at four k-points", "program": "VASP 6.6.1 for the supercells and the alignment of the band edges, and our DFT code for the host's permittivities, gap in HSE06 and competing phases, with our own scripts for the search, the relaxations and the size correction", "known_error": "As it's run here, against 10 measured levels of interstitials (all in Si or Ge), this method was 0.08 eV off on average, or 7% of the gap (18% at worst), where guessing mid-gap is 27% off. Any that it didn't find in the gap (2) count as at its edge. That passed our mark. For impurities of all sorts it missed our pass mark in Ge, since it lacked over a fifth of the levels and it often mistook the change from one guest to another: 29 levels were 24% of the gap off on average, and mostly too high. The tests of the method as it's run here weren't blind: the calculation, and our rules for which values count, were refined after results on those cases had been seen, though nothing was fitted to them. Formation energies were checked only for 8 interstitial 3d metals in Si, and were 0.43 eV (16%) from measured ones on average, and mostly too low.", "formation_energies": "They are VASP's, all raised by 0.02 eV, which is our DFT code's difference from it on single points at a charge of +1, each with its own elements. That is because VASP's PAW files here are lighter."}, "values": {"host_band_gap_in_HSE06_eV": 0.7, "stable_charges": [3, 2, 1, 0], "further_charges_may_be_stable": true, "transition_levels": [{"charges": "+3/+2", "above_valence_band_eV": 0.06, "below_conduction_band_eV": 0.64}, {"charges": "+2/+1", "above_valence_band_eV": 0.29, "below_conduction_band_eV": 0.41}, {"charges": "+1/0", "above_valence_band_eV": null, "below_conduction_band_eV": null}], "formation_energy_with_fermi_level_at_valence_band_top_eV": {"+3": 0.49, "+2": 0.55, "+1": 0.84, "0": null}, "formation_energy_with_fermi_level_in_mid_gap_eV": 1.19, "growth_for_these_energies": {"favours_the_defect": "most", "chemical_potentials_from_elements_at_0_K_eV": {"Cr": -0.82}, "in_equilibrium_with": ["elemental Sb", "solid Sb₂Te₃ from the Materials Project", "solid Cr₂Te₃ from the Materials Project"]}, "unpaired_electrons": {"+3": 3, "+2": 4, "+1": 5}, "capture_of_a_carrier": {"check_of_the_relaxation_energy": {"method": "r²SCAN+rVV10 in VASP, on its own structures, corrected for each cell's size", "in_the_first_supercell_at_one_k_point_eV": 0.06, "in_120_atoms_with_four_k_points_eV": 0.1}, "charge_before": 2, "captures": "electron", "zero_phonon_line_eV": 0.41, "relaxation_energy_eV": 0.06, "mean_phonon_energy_meV": null, "huang_rhys_factor": null, "classical_barrier_to_nonradiative_capture_eV": null, "emission_peak_if_radiative_eV": 0.34, "emission_width_at_300_K_eV": 0.13}}, "bader_charges": {"method": "Bader's partition of r²SCAN+rVV10's density in our DFT code, on VASP's structures and spins, in units of e. They are usually much smaller than formal charges.", "by_the_cell's_charge": {"+3": {"guest": 1.02, "nearest_neighbours": [{"element": "Sb", "count": 2, "mean_charge": 0.62, "in_the_perfect_crystal": 0.58}, {"element": "Te", "count": 6, "mean_charge": -0.47, "in_the_perfect_crystal": -0.39}]}, "+2": {"guest": 0.95, "nearest_neighbours": [{"element": "Sb", "count": 2, "mean_charge": 0.6, "in_the_perfect_crystal": 0.58}, {"element": "Te", "count": 6, "mean_charge": -0.48, "in_the_perfect_crystal": -0.39}]}, "+1": {"guest": 0.85, "nearest_neighbours": [{"element": "Sb", "count": 2, "mean_charge": 0.57, "in_the_perfect_crystal": 0.58}, {"element": "Te", "count": 6, "mean_charge": -0.48, "in_the_perfect_crystal": -0.39}]}}}, "second_code": {"method": "Our DFT code repeated the stable states in r²SCAN+rVV10 as single points on VASP's structures and spins, with its own PAW files and its own energies of the elements. It then searched each for a lower electronic state, with the spin free and the atoms held. The structures, the band edges, any change in a larger supercell and any hydrogen-like estimate are taken from the first calculation, so those aren't checked.", "levels_above_valence_band": {"(+3/+2)": {"VASP_eV": 0.06, "dft_eV": 0.07, "difference_as_percent_of_the_gap": 1.9}, "(+2/+1)": {"VASP_eV": 0.29, "dft_eV": 0.32, "difference_as_percent_of_the_gap": 3.3}}, "formation_energy_from_the_elements_in_mid_gap": {"VASP_eV": 0.36, "dft_eV": 0.37, "difference_as_percent": 4.5}, "search_by_charge": {"+3": "It found no state more than 0.05 eV lower.", "+2": "It found no state more than 0.05 eV lower.", "+1": "It found no state more than 0.05 eV lower."}}}, "HSE06": {"method": {"name": "HSE06 supercell at one k-point, with the atoms relaxed from where r²SCAN+rVV10 left them after a search in PBEsol, and corrected for its size, with r²SCAN+rVV10's changes of energy in a larger supercell of 120 atoms at four k-points", "program": "Our DFT code, after the semilocal runs in VASP 6.6.1, with our own scripts for the search, the relaxations and the size correction", "known_error": "As it's run here, against 9 measured levels of interstitials (all in Si or Ge), this method was 0.13 eV off on average, or 12% of the gap (28% at worst), where guessing mid-gap is 26% off. Any that it didn't find in the gap (2) count as at its edge. That missed our pass mark, since it lacked over a fifth of the levels. It gave no value for 1 more. For impurities of all sorts it missed our pass mark in Ge, since it lacked over a fifth of the levels and it often mistook the change from one guest to another: 30 levels were 24% of the gap off on average, and mostly too high. The tests of the method as it's run here weren't blind: the calculation, and our rules for which values count, were refined after results on those cases had been seen, though nothing was fitted to them."}, "values": {"host_band_gap_eV": 0.72, "stable_charges": [2, 1, 0], "further_charges_may_be_stable": true, "transition_levels": [{"charges": "+2/+1", "above_valence_band_eV": 0.34, "below_conduction_band_eV": 0.38}, {"charges": "+1/0", "above_valence_band_eV": null, "below_conduction_band_eV": null}], "capture_of_a_carrier": {"check_of_the_relaxation_energy": {"method": "r²SCAN+rVV10 in VASP, on its own structures, corrected for each cell's size", "in_the_first_supercell_at_one_k_point_eV": 0.06, "in_120_atoms_with_four_k_points_eV": 0.1}, "charge_before": 2, "captures": "electron", "zero_phonon_line_eV": 0.38, "relaxation_energy_eV": 0.09, "mean_phonon_energy_meV": null, "huang_rhys_factor": null, "classical_barrier_to_nonradiative_capture_eV": null, "emission_peak_if_radiative_eV": 0.29, "emission_width_at_300_K_eV": 0.16}}}, "DD-RSH-CAM": {"method": {"name": "DD-RSH-CAM supercell at one k-point, with the atoms relaxed from where r²SCAN+rVV10 left them after a search in PBEsol, and corrected for its size, with r²SCAN+rVV10's changes of energy in a larger supercell of 120 atoms at four k-points", "program": "Our DFT code, after the semilocal runs in VASP 6.6.1, with our own scripts for the search, the relaxations and the size correction", "known_error": "As it's run here, against 9 measured levels of interstitials (all in Si or Ge), this method was 0.23 eV off on average, or 20% of the gap (54% at worst), and mostly too high, where guessing mid-gap is 26% off. Any that it didn't find in the gap (2) count as at its edge. That missed our pass mark, since it lacked over a fifth of the levels. It gave no value for 1 more. For impurities of all sorts it missed our pass mark in Ge, since it lacked over a fifth of the levels and it often mistook the change from one guest to another: 30 levels were 23% of the gap off on average, and mostly too high. The tests of the method as it's run here weren't blind: the calculation, and our rules for which values count, were refined after results on those cases had been seen, though nothing was fitted to them."}, "values": {"host_band_gap_eV": 0.56, "stable_charges": [2, 1, 0], "further_charges_may_be_stable": true, "transition_levels": [{"charges": "+2/+1", "above_valence_band_eV": 0.36, "below_conduction_band_eV": 0.21}, {"charges": "+1/0", "above_valence_band_eV": null, "below_conduction_band_eV": null}], "capture_of_a_carrier": {"check_of_the_relaxation_energy": {"method": "r²SCAN+rVV10 in VASP, on its own structures, corrected for each cell's size", "in_the_first_supercell_at_one_k_point_eV": 0.09, "in_120_atoms_with_four_k_points_eV": 0.09}, "charge_before": 1, "captures": "hole", "zero_phonon_line_eV": 0.36, "relaxation_energy_eV": 0.12, "mean_phonon_energy_meV": null, "huang_rhys_factor": null, "classical_barrier_to_nonradiative_capture_eV": null, "emission_peak_if_radiative_eV": 0.23, "emission_width_at_300_K_eV": 0.19}}}}, "agreement": "The functionals r²SCAN+rVV10, HSE06 and DD-RSH-CAM agree that this defect can turn positive (a donor level), but not on its charges: in r²SCAN+rVV10 it is stable at a charge of +3, +2, +1 and 0; in HSE06 and DD-RSH-CAM at +2, +1 and 0. A level counts here however deep it is, and needn't dope the crystal. Further charges may be stable in each. The one level that can be compared is (+2/+1): r²SCAN+rVV10, HSE06 and DD-RSH-CAM put it 41%, 47% and 64% of the way up their gaps, and differ by 23% of the gap. Levels that aren't settled in r²SCAN+rVV10, HSE06 and DD-RSH-CAM are left out of this comparison, and may differ more. These results aren't independent: the hybrids start from r²SCAN+rVV10's structures and spins, or from each other's, and try no other charge, and r²SCAN+rVV10 takes HSE06's band edges.", "formation_energy_from_the_elements_in_mid_gap": {"about": "The guest comes from its element at 0 K, and any atom that it replaces returns to its own, so no compound limits their chemical potentials. The Fermi level is in the middle of HSE06's gap, and each method has its own lowest charge there. The elements have r²SCAN's structures and magnetic orders in each method, but for weak moments and moves worth under 0.05 eV, and any change that r²SCAN found in a larger supercell is added in each. Unless it's noted otherwise, the r²SCAN and rev-vdW-DF2 values are VASP's, shifted by our DFT code's difference from it on single points in r²SCAN. The HSE06 value comes from the same code and supercells as its levels, with no dispersion forces. The rev-vdW-DF2 value comes from single points in VASP on r²SCAN's structures and spins, at each charge within 0.5 eV of the lowest in r²SCAN. HSE06's and rev-vdW-DF2's formation energies haven't been checked against measurements.", "r²SCAN+rVV10": {"program": "VASP, shifted towards our DFT code", "charge": 1, "energy_eV": 0.37}, "HSE06": {"no_value": "It isn't settled in this method."}, "rev-vdW-DF2": {"program": "VASP, shifted towards our DFT code", "charge": 1, "energy_eV": 0.96}, "agreement": {"on_the_sign": "they agree", "spread_eV": 0.59, "spread_as_percent_of_the_mean_size": 89}}, "explaining_quantities": {"about": "These are for the first supercell, and the charges that came out stable, except those whose energy is only an estimate. Each functional relaxes from the last one's structure, and stops once it's predicted to gain under 8 meV more (16 in r²SCAN, after its first step), so distances may be a few hundredths of an Å off its own minimum, or still the last one's. One k-point can split bonds that should be equal, by as much as 6% for a soft centre in a narrow gap, and so a splitting of that size doesn't show a real distortion. A guest's move off its site may be false too. Orbitals are Kohn–Sham ones at the supercell's one k-point, which misses the band edges, and count from that functional's own valence-band top with no correction for the cell's charge, so they aren't transition levels. The nearest atoms needn't all be bonded.", "host_band_edges_on_r²SCAN+rVV10's_structure_with_the_mean_potentials_aligned": {"r²SCAN+rVV10": {"valence_band_top_eV": 0.0, "conduction_band_bottom_eV": 0.53}, "HSE06": {"valence_band_top_eV": -0.16, "conduction_band_bottom_eV": 0.54}}, "host_static_permittivity_in_r²SCAN_principal_values": [25.4, 127.7, 127.7], "r²SCAN+rVV10": {"moments_and_shares": "within VASP's atomic spheres", "by_charge": {"+3": {"nearest_atoms_Å": {"Te": [2.8, 2.8, 2.81, 2.81, 2.83, 2.83], "Sb": [3.41, 3.42]}, "largest_move_of_a_host_atom_Å": 0.23, "the_cell's_moment_μB": 3, "moment_on_the_guest_μB": 3.14, "highest_filled_orbital": {"eV": -0.37, "percent_on_the_guest": 1}, "lowest_empty_orbital": {"eV": -0.01, "percent_on_the_guest": 41}}, "+2": {"nearest_atoms_Å": {"Te": [2.83, 2.83, 2.86, 2.86, 2.87, 2.87], "Sb": [3.36, 3.38]}, "largest_move_of_a_host_atom_Å": 0.19, "the_cell's_moment_μB": 4, "moment_on_the_guest_μB": 3.41, "highest_filled_orbital": {"eV": -0.12, "percent_on_the_guest": 43}, "lowest_empty_orbital": {"eV": 0.21, "percent_on_the_guest": 44}}, "+1": {"nearest_atoms_Å": {"Te": [2.87, 2.87, 2.87, 2.87, 2.89, 2.89], "Sb": [3.32, 3.32]}, "largest_move_of_a_host_atom_Å": 0.13, "the_cell's_moment_μB": 5, "moment_on_the_guest_μB": 3.63, "highest_filled_orbital": {"eV": 0.2, "percent_on_the_guest": 48}, "lowest_empty_orbital": {"eV": 0.95, "percent_on_the_guest": 3}}}}, "HSE06": {"moments_and_shares": "Hirshfeld's and Voronoi's, in our DFT code", "by_charge": {"+2": {"nearest_atoms_Å": {"Te": [2.83, 2.83, 2.88, 2.89, 2.89, 2.89], "Sb": [3.38, 3.39]}, "largest_move_of_a_host_atom_Å": 0.19, "the_cell's_moment_μB": 4, "moment_on_the_guest_μB": 3.79, "highest_filled_orbital": {"eV": -0.31, "percent_on_the_guest": 11}, "lowest_empty_orbital": {"eV": 0.68, "percent_on_the_guest": 35}}, "+1": {"nearest_atoms_Å": {"Te": [2.89, 2.89, 2.89, 2.89, 2.9, 2.9], "Sb": [3.32, 3.32]}, "largest_move_of_a_host_atom_Å": 0.13, "the_cell's_moment_μB": 5, "moment_on_the_guest_μB": 4.15, "highest_filled_orbital": {"eV": 0.13, "percent_on_the_guest": 30}, "lowest_empty_orbital": {"eV": 1.2, "percent_on_the_guest": 2}}}}, "DD-RSH-CAM": {"moments_and_shares": "Hirshfeld's and Voronoi's, in our DFT code", "by_charge": {"+2": {"nearest_atoms_Å": {"Te": [2.85, 2.85, 2.91, 2.91, 2.92, 2.92], "Sb": [3.39, 3.39]}, "largest_move_of_a_host_atom_Å": 0.2, "the_cell's_moment_μB": 4, "moment_on_the_guest_μB": 3.83, "highest_filled_orbital": {"eV": -0.42, "percent_on_the_guest": 1}, "lowest_empty_orbital": {"eV": 0.87, "percent_on_the_guest": 31}}, "+1": {"nearest_atoms_Å": {"Te": [2.9, 2.89, 2.9, 2.9, 2.91, 2.91], "Sb": [3.32, 3.33]}, "largest_move_of_a_host_atom_Å": 0.14, "the_cell's_moment_μB": 5, "moment_on_the_guest_μB": 4.27, "highest_filled_orbital": {"eV": -0.07, "percent_on_the_guest": 23}, "lowest_empty_orbital": {"eV": 1.04, "percent_on_the_guest": 4}}}}}, "structure": {"host": {"relaxed_in": "r²SCAN+rVV10", "relaxed_by": "our DFT code", "cell": {"a": 8.738, "c": 31.27}, "sites": [["Bi", "18h", 0.1658, 0.8342, 0.7317], ["Sb", "6c", 0, 0, 0.3973], ["Te", "3a", 0, 0, 0], ["Te", "6c", 0, 0, 0.2124], ["Te", "9e", 0.5, 0, 0], ["Te", "18h", 0.162, 0.838, 0.5479]], "starting_structure": "an ordered model of a disordered alloy, made by putting other elements into a structure from the Materials Project or the Crystallography Open Database and relaxing it with the learned potential PET-OMat"}, "defect_in_r²SCAN+rVV10": {"supercell_vectors_Å": [[-4.369, -2.523, -10.423], [8.738, 5.045, -10.423], [0.0, -15.135, 0.0]], "the_16_nearest_atoms_from_the_guest_by_charge_Å": {"+3": [["Te", -2.04, 1.18, -1.51], ["Te", 0.01, 2.36, 1.51], ["Te", 0.0, -2.37, -1.51], ["Te", 2.06, -1.19, 1.51], ["Te", -2.06, -1.2, 1.53], ["Te", 2.07, 1.19, -1.52], ["Sb", 0.0, -0.01, -3.41], ["Sb", 0.01, 0.0, 3.42], ["Te", -4.38, 2.53, 1.42], ["Te", 0.01, 5.06, -1.42], ["Te", 0.0, -5.08, 1.42], ["Te", 4.4, -2.54, -1.42], ["Te", -4.41, -2.56, -1.35], ["Te", 4.43, 2.55, 1.35], ["Bi", -2.24, 3.76, 3.2], ["Bi", -2.13, 3.82, -3.2]], "+2": [["Te", -2.07, -1.2, 1.51], ["Te", 2.08, 1.2, -1.5], ["Te", -2.1, 1.22, -1.51], ["Te", 0.01, -2.43, -1.51], ["Te", 0.0, 2.43, 1.52], ["Te", 2.11, -1.22, 1.51], ["Sb", 0.0, 0.0, -3.36], ["Sb", 0.01, 0.01, 3.38], ["Te", -4.38, -2.54, -1.37], ["Te", -4.37, 2.53, 1.42], ["Te", 0.01, -5.06, 1.42], ["Te", 0.0, 5.06, -1.41], ["Te", 4.39, -2.53, -1.41], ["Te", 4.4, 2.54, 1.38], ["Bi", -4.41, -0.06, -3.17], ["Bi", -2.25, -3.8, -3.17]], "+1": [["Te", -0.01, 2.45, 1.5], ["Te", 0.01, -2.45, -1.5], ["Te", 2.11, -1.24, 1.49], ["Te", -2.11, 1.24, -1.49], ["Te", -2.13, -1.23, 1.51], ["Te", 2.13, 1.23, -1.51], ["Sb", 0.01, 0.0, -3.32], ["Sb", 0.0, 0.0, 3.32], ["Te", 0.01, -5.05, 1.4], ["Te", -4.37, 2.54, 1.4], ["Te", -0.01, 5.05, -1.4], ["Te", 4.37, -2.54, -1.4], ["Te", -4.38, -2.53, -1.38], ["Te", 4.39, 2.54, 1.38], ["Bi", -4.41, -0.05, -3.17], ["Bi", -2.24, -3.8, -3.18]]}}}, "notes": {"on all the methods": ["Charges from +4 to −4 were calculated, in a supercell of 60 atoms whose images lie 11.6 Å apart. There, at one mean-value k-point, away from Γ, VASP relaxed 178 defect structures with PBEsol, and then, with r²SCAN+rVV10, the best at each charge that the defect held. A relaxation stops, often at its first step in the second functional, once it is predicted to gain under 4 meV more in the first or 8 meV in the second (16 after its first step), and that gain is counted. One that runs out of steps may have up to 50 meV left. The size correction (after Kumagai and Oba) uses a static permittivity of 25 to 128 by axis. Of the structures in PBEsol, 96 began from random places, at charges of +3, +2, +1 and 0, and one of these came to no usable end. An earlier best structure at each such charge was also relaxed further in PBEsol, towards a tolerance of 0.2 meV. Where PBEsol left other forms near the best there, the lowest few were relaxed in r²SCAN+rVV10 too. Last, six in PBEsol began from the best structure of a nearby charge. That stage found no clearly lower state that is counted.", "Only its likeliest places and some random ones were calculated, so a lower one may have been missed.", "A guest that takes a host atom's site, and leaves that atom between the others, can count as this defect too, but the search often misses such forms. The values aren't compared with those of the two as separate defects, which may cost less.", "Only the nearest neighbours are listed, so longer bonds may be left out.", "Every value leaves out spin–orbit coupling, which in r²SCAN+rVV10 narrows the host's gap by 0.46 eV (84%).", "The host was relaxed with its symmetry kept. On a coarser k-mesh that both codes took, VASP's gap with the supercell's PAW files differs from our DFT code's in HSE06 by −0.063 eV (−9.0%), and in DD-RSH-CAM by −0.051 eV (−9.0%). The conduction-band bottom is set by our DFT code's gap, so depths below it from VASP's cells would change by as much against VASP's own.", "DD-RSH-CAM's share of exact exchange comes from the electronic permittivity in r²SCAN, and wasn't made self-consistent. Fitted to the screening in the random-phase approximation on r²SCAN's bands, its inverse range is 1.16 Å⁻¹.", "Spin–orbit coupling closes the host's gap in r²SCAN, or nearly does, and may invert its bands, so that gap's change may understate how far the edges move.", "The search can still miss a lower structure. In 91 settled defects of a random sample, twelve further random starting structures at each charge that they held lowered the least energy at some Fermi level by over 0.1 eV in 11, in r²SCAN's first supercell. The median of those falls was 0.4 eV (17% of the gap), and the largest 1.9 eV. Counting unstable charges too, 27 of 424 states fell by over 0.1 eV. This record's search had one more round than was tested there, and how often that still misses a structure wasn't measured.", "To scale any error here, 0.1 eV is 14% of this crystal's gap in HSE06. The tests and other runs of ours that the methods' notes cite mostly used earlier builds of the programs."], "on r²SCAN+rVV10": ["At a charge of +4, HSE06's search found another spin lower, by up to 2.74 eV. That may not have been run or counted in r²SCAN, so its energy there may be too high, and a level wrong or missing.", "Aligned by the mean electrostatic potential, HSE06's valence-band top lies 0.16 eV below r²SCAN+rVV10's, and its conduction-band bottom level with r²SCAN+rVV10's, whose gap is 0.53 eV with the supercell's settings. Unless it is said below, a deep level stays put while those edges move, so its depth changes by that edge's shift.", "With r²SCAN+rVV10, VASP also relaxed the states that are stable or nearly so in a larger supercell, of 120 atoms whose images lie 16.9 Å apart, and corrected them likewise. That changed their energies by +0.01 eV at +3, +0.04 eV at +2 and 0.00 eV at +1. In that cell they and the perfect crystal were last relaxed with four k-points in place of one, which by itself changed their energies by up to 0.08 eV. The results include those changes, while the structures and the relaxation that follows a capture are the first cell's. Any other charge takes the change of the nearest one that was repeated. Counting from the valence-band top, the first cell alone gave (+3/+2) at 0.03 eV; (+2/+1) at 0.33 eV; (+1/0) not settled.", "The level (+1/0) isn't given: a further electron may well be held like the one before it, but this method can't show how deeply. It isn't known whether the defect can turn negative.", "At a charge of +3, with three unpaired electrons and 82% of the atoms' spin on one Cr, it has 6 Te at 2.80 to 2.83 Å and 2 Sb at 3.41 Å. At a charge of +2, with four unpaired electrons and 85% of the atoms' spin on one Cr, it has 6 Te at 2.83 to 2.87 Å and 2 Sb at 3.37 Å. At a charge of +1, with five unpaired electrons and 84% of the atoms' spin on one Cr, it has 6 Te at 2.87 Å and 2 Sb at 3.32 Å.", "These energies put the crystal 1 meV per atom above its competing phases of other formulas, which is within the functional's error, so it is taken as level with them, which narrows the chemical potentials' range or fixes them. From its element at 0 K, whatever else that would form, it costs 0.82 eV less.", "At a charge of +2 the defect can capture an electron from the conduction-band bottom, which frees 0.41 eV. The atoms then move, by 2.0 amu^½ Å in mass-weighted distance, and give 0.06 eV to phonons, so the emission peaks at 0.34 eV. They relax too little within the cell for the phonons' energy to be told from noise, but by a classical estimate the band is 0.13 eV wide at half its height at 300 K. As it came, that energy is 13 meV, for a Huang–Rhys factor of 5.0, which is only for information. The two states' parabolas cross 0.47 eV up, which is the classical barrier to capture without light. Any error in HSE06's gap passes into these energies. This isn't the light of a transition within Cr's own d or f shells, which wasn't calculated. With so little relaxation the barrier can't be told from noise either. In our tests of an earlier version of this method in GaN, emission peaks were 0.15 to 0.9 eV too low, or 4 to 26% of its gap.", "Where Cr has a partly filled d or f shell, its levels are less sure, since r²SCAN misplaces such a shell. That near the valence-band top, and at so high a charge, (+3/+2) and (+2/+1) may not lie in the gap at all, given the error of the correction for the cell's size.", "These further numbers aren't settled. By r²SCAN+rVV10's own states, at +4, +3, +2, +1, 0, −1, −2, −3 and −4, (+1/0) lies 0.33 eV inside the conduction band. A carrier in a wide orbital is counted from its band edge there, and moves with it from r²SCAN to HSE06. The energy of so spread an electron depends on the cell. At its one k-point, the perfect crystal's lowest empty level lies 0.44 eV above the conduction-band bottom.", "These numbers aren't settled, and are only for information. With the Fermi level at the valence-band top, the formation energy came out at 1.54 eV or less at a charge of 0. A bound isn't a run's energy, but that of the next charge with a weakly bound carrier added.", "With the Fermi level at the valence-band top, the formation energy is 2.88 eV at a charge of −1, 4.04 eV at −2 and 6.24 eV at −4. By these runs those charges are never stable, and in a larger cell the defect may not keep them.", "No formation energy is given at a charge of +4, where the spin that lay lowest in PBEsol had some of its charge in a band, so that the one that was kept may be an excited state.", "The level (+3/+2) lies inside r²SCAN's own valence band, and would leave the gap if it moved with that edge to HSE06's. The charge +2 is stable by only 0.11 eV, which is within this method's error, so it may not be stable at all.", "The chemical potentials rest on energies at 0 K in r²SCAN+rVV10, by our DFT code, of the elements, the host and any competing phases, each relaxed within its symmetry and searched for lower magnetic states in small cells. Those phases were picked from lists of known and predicted crystals by earlier calculations and learned potentials' estimates, so one may have been missed. Unmeasured cells that seem to be only the host with a little of the guest weren't counted."], "on HSE06": ["Our DFT code then relaxed the perfect cell and nine of the defect's structures in HSE06, on the same lattice but without dispersion forces. The perfect cell's atoms moved by up to 0.04 Å, which gained 0.05 eV, and the defect's structures were given the same moves beforehand. The valence-band top and the gap of 0.72 eV are HSE06's by our DFT code for the crystal's own cell, whose atoms were relaxed likewise, but on a k-mesh and with its symmetry kept. That widened the gap by 0.02 eV.", "At each structure's end our DFT code searched for a lower electronic state, with the net spin free. The atoms were held in that search, so it can miss a state that is lower only once they have moved. At a charge of +4 the state that counts is that search's, with two unpaired electrons, and lies 2.74 eV below the state with no net spin from which the search began, which is part of its gain on relaxing.", "With r²SCAN+rVV10, VASP also relaxed the states that are stable or nearly so in a larger supercell, of 120 atoms whose images lie 16.9 Å apart, and corrected them likewise. That changed their energies by +0.01 eV at +3, +0.04 eV at +2 and 0.00 eV at +1. In that cell they and the perfect crystal were last relaxed with four k-points in place of one, which by itself changed their energies by up to 0.08 eV. HSE06 wasn't run in that cell, and its energies at those charges are given the same changes. Any other charge takes the change of the nearest one that was repeated.", "As the Fermi level rises through the gap, the defect's charge goes from +2 to +1, then 0. (+2/+1) lies 0.34 eV above the valence-band top and 0.38 eV below the conduction-band bottom. (+1/0) isn't settled: at a charge of 0, a further electron may well be held like the one before it, but this method can't show by how much. It isn't known whether the defect can turn negative.", "Counting from the valence-band top, the study from r²SCAN+rVV10's energies, in HSE06's gap of 0.70 eV on r²SCAN's structure, has (+3/+2) at 0.06 eV; (+2/+1) at 0.29 eV; (+1/0) not settled.", "At a charge of +2, with four unpaired electrons and 91% of the atoms' spin on one Cr, it has 6 Te at 2.83 to 2.89 Å and 2 Sb at 3.38 Å. At a charge of +1, with five unpaired electrons and 83% of the atoms' spin on one Cr, it has 6 Te at 2.89 Å and 2 Sb at 3.32 Å.", "In HSE06 some of the charge is in a band at a charge of −2, so that state is left out.", "The defect's own relaxation in HSE06 gained 2.78 eV at +4, 0.01 eV at +3, 0.01 eV at +2, 0.01 eV at +1, 0.02 eV at 0, 0.07 eV at −1 and 0.17 eV at −4.", "At a charge of +2 the defect can capture an electron from the conduction-band bottom, which frees 0.38 eV. The atoms then move, by 2.4 amu^½ Å in mass-weighted distance, and give 0.09 eV to phonons, so the emission peaks at 0.29 eV. Of that relaxation, 0.03 eV is the correction for the cell's size, mostly for the ions' polarisation beyond it. The motion and its forces are only those within the cell. They relax too little within the cell for the phonons' energy to be told from noise, but by a classical estimate the band is 0.16 eV wide at half its height at 300 K. As it came, that energy is 13 meV, for a Huang–Rhys factor of 7.3, which is only for information. The two states' parabolas cross 0.23 eV up, which is the classical barrier to capture without light. Any error in HSE06's gap passes into these energies. This isn't the light of a transition within Cr's own d or f shells, which wasn't calculated. With so little relaxation the barrier can't be told from noise either. This hybrid's light, as it's calculated here, wasn't checked against measurement.", "Where Cr has a partly filled d or f shell, its levels are less sure, since its starting structures and spins come from semilocal functionals, and a hybrid too can misplace such a shell.", "These further numbers aren't settled. By HSE06's own states, at +4, +3, +2, +1, 0, −1, −2 and −4, (+1/0) lies 0.42 eV inside the conduction band. The energy of so spread an electron depends on the cell. At its one k-point, the perfect crystal's lowest empty level lies 0.51 eV above the conduction-band bottom, and the electron gains up to 0.06 eV by exchange with itself."], "on DD-RSH-CAM": ["Our DFT code then relaxed the perfect cell and nine of the defect's structures in DD-RSH-CAM, on the same lattice but without dispersion forces. The perfect cell's atoms moved by up to 0.02 Å, which gained 0.01 eV, and the defect's structures were given the same moves beforehand. The valence-band top and the gap of 0.56 eV are DD-RSH-CAM's by our DFT code for the crystal's own cell, whose atoms were relaxed likewise, but on a k-mesh and with its symmetry kept. That hardly changed the gap. DD-RSH-CAM's share of exact exchange falls from 100% at short range to 4% at long range, which is the inverse of the crystal's electronic permittivity, and is half way between at 0.4 Å.", "At each structure's end our DFT code searched for a lower electronic state, with the net spin free. The atoms were held in that search, so it can miss a state that is lower only once they have moved. At a charge of +4 it found a state 2.97 eV lower, with a net moment of 2.0 μB, which isn't counted, since a carrier is in a band or a wide orbital there, which gains too much by exchange with itself in so small a cell. At a charge of −2 the state that counts is that search's, with four unpaired electrons, and lies 0.11 eV below the state with two unpaired electrons from which the search began, which is part of its gain on relaxing.", "With r²SCAN+rVV10, VASP also relaxed the states that are stable or nearly so in a larger supercell, of 120 atoms whose images lie 16.9 Å apart, and corrected them likewise. That changed their energies by +0.01 eV at +3, +0.04 eV at +2 and 0.00 eV at +1. In that cell they and the perfect crystal were last relaxed with four k-points in place of one, which by itself changed their energies by up to 0.08 eV. DD-RSH-CAM wasn't run in that cell, and its energies at those charges are given the same changes. Any other charge takes the change of the nearest one that was repeated.", "As the Fermi level rises through the gap, the defect's charge goes from +2 to +1, then 0. (+2/+1) lies 0.36 eV above the valence-band top and 0.21 eV below the conduction-band bottom. (+1/0) isn't settled: at a charge of 0, a further electron may well be held like the one before it, but this method can't show by how much. It isn't known whether the defect can turn negative.", "Counting from the valence-band top, the study from r²SCAN+rVV10's energies, in HSE06's gap of 0.7 eV, has (+3/+2) at 0.06 eV; (+2/+1) at 0.29 eV; (+1/0) not settled. That puts (+3/+2) 0.64 eV and (+2/+1) 0.41 eV below HSE06's conduction-band bottom.", "At a charge of +2, with four unpaired electrons and 94% of the atoms' spin on one Cr, it has 6 Te at 2.85 to 2.92 Å and 2 Sb at 3.39 Å. At a charge of +1, with five unpaired electrons and 85% of the atoms' spin on one Cr, it has 6 Te at 2.90 Å and 2 Sb at 3.33 Å.", "In DD-RSH-CAM some of the charge is in a band at a charge of +3, so that state is left out.", "The defect's own relaxation in DD-RSH-CAM gained 0.41 eV at +4, 0.05 eV at +2, 0.03 eV at +1, 0.07 eV at 0, 0.06 eV at −1, 0.26 eV at −2 and 0.19 eV at −4.", "At a charge of +1 the defect can capture a hole from the valence-band top, which frees 0.36 eV. The atoms then move, by 2.4 amu^½ Å in mass-weighted distance, and give 0.12 eV to phonons, so the emission peaks at 0.23 eV. Of that relaxation, 0.05 eV is the correction for the cell's size, mostly for the ions' polarisation beyond it. The motion and its forces are only those within the cell. They relax too little within the cell for the phonons' energy to be told from noise, but by a classical estimate the band is 0.19 eV wide at half its height at 300 K. As it came, that energy is 14 meV, for a Huang–Rhys factor of 9.1, which is only for information. The two states' parabolas cross 0.11 eV up, which is the classical barrier to capture without light. Any error in DD-RSH-CAM's gap passes into these energies. This isn't the light of a transition within Cr's own d or f shells, which wasn't calculated. With so little relaxation the barrier can't be told from noise either. This hybrid's light, as it's calculated here, wasn't checked against measurement.", "Where Cr has a partly filled d or f shell, its levels are less sure, since its starting structures and spins come from semilocal functionals, and a hybrid too can misplace such a shell.", "These further numbers aren't settled. By DD-RSH-CAM's own states, at +4, +3, +2, +1, 0, −1, −2 and −4, (+1/0) lies 0.44 eV inside the conduction band. The energy of so spread an electron depends on the cell. At its one k-point, the perfect crystal's lowest empty level lies 0.51 eV above the conduction-band bottom, and the electron gains up to 0.06 eV by exchange with itself."]}, "run_times": ["HSE06 single point, with a search for lower states, in our DFT code, 2 runs (60 to 61 atoms): 522 to 1,463 s each on 8 vCPUs (AMD EPYC, Intel Xeon).", "HSE06 relaxation, with a search for lower states, in our DFT code, 10 runs (60 to 61 atoms): 592 to 3,759 s each on 8 vCPUs (AMD EPYC, Intel Xeon).", "HSE06 band edges of the host in our DFT code, 2 runs (20 atoms): 40 to 101 s each on 16 vCPUs (AMD EPYC, Intel Xeon).", "HSE06 relaxation of the host's own cell in our DFT code (20 atoms): 63 s on 8 vCPUs (AMD EPYC).", "DD-RSH-CAM single point, with a search for lower states, in our DFT code, 2 runs (60 to 61 atoms): 572 to 1,275 s each on 8 vCPUs (AMD EPYC).", "DD-RSH-CAM relaxation, with a search for lower states, in our DFT code, 10 runs (60 to 61 atoms): 753 to 4,633 s each on 8 vCPUs (AMD EPYC, Intel Xeon).", "DD-RSH-CAM band edges of the host in our DFT code, 2 runs (20 atoms): 139 to 230 s each on 16 vCPUs (Intel Xeon).", "DD-RSH-CAM relaxation of the host's own cell in our DFT code (20 atoms): 223 s on 8 vCPUs (Intel Xeon).", "HSE06 single point of a reference in our DFT code (2 atoms): 29 s on 8 vCPUs (AMD EPYC).", "r²SCAN+rVV10 single point, with a search for lower states, in our DFT code, 4 runs (60 to 61 atoms): 84 to 300 s each on 8 vCPUs (AMD EPYC, Intel Xeon).", "r²SCAN+rVV10 single point of a reference in our DFT code (2 atoms): 6 s on 8 vCPUs (AMD EPYC)."]}